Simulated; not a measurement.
{"formula": "Ca3Cu2Au9", "space_group": "Immm", "property": "plasma frequency and Fermi velocity", "method": {"name": "r²SCAN", "program": "The DFT code and BoltzTraP2 26.3.1", "known_error": "In our tests on 28 metals, its plasma frequencies missed the measured ones by 13% in the median and were mostly too high, most of all in the magnets Fe and FeSn, at 1.7 and 2.6 times the measured."}, "notes": ["BoltzTraP2 interpolated the bands from 901 irreducible k-points. The sums over the Fermi surface are at 300 K, without spin–orbit coupling. The plasma frequency is Drude's, unscreened. All electrons are taken to have one mean free path λ, which isn't calculated. Correlations that make electrons heavier are left out."], "structure": {"cell": {"a": 4.256, "b": 10.492, "c": 12.632}, "sites": [["Ca", "2a", 0, 0, 0], ["Ca", "4i", 0, 0, 0.3062], ["Cu", "4h", 0, 0.1991, 0.5], ["Au", "2d", 0.5, 0, 0.5], ["Au", "8l", 0, 0.2855, 0.1219], ["Au", "8l", 0, 0.3719, 0.34]], "relaxed_in": "r²SCAN", "starting_structure": "a calculated one from the Alexandria database"}, "values": {"plasma_frequency_eV": 4.17, "rms_fermi_velocity_1e5_m_per_s": 7.76, "resistivity_times_mean_free_path_1e-16_ohm_m2": 23.7, "lowest_plasma_frequency_eV": 3.7, "highest_plasma_frequency_eV": 4.59, "resistivity_times_mean_free_path_along_best_axis_1e-16_ohm_m2": 18.1, "resistivity_times_mean_free_path_along_worst_axis_1e-16_ohm_m2": 30.3}, "ground_state": {"method": "r²SCAN", "program": "dft", "energy_above_hull_meV_per_atom": 43, "magnetic_order": "none"}, "notes_on_the_results": {"notes": ["The plasma frequency is 4.59 eV along a, 4.16 along c and 3.70 along b, with a root mean square of 4.17. On their own k-mesh, these sums have 0.22 states per eV and atom at the Fermi level.", "The resistivity times λ is 18.1 × 10⁻¹⁶ Ω m² along a, 25.9 along c and 30.3 along b, with a harmonic mean of 23.7."]}, "run_times": {"this_property": ["r²SCAN single point with band energies, 8 runs (14 atoms, 160 k-points): from 18 s (bands at 54 k-points) to 1.7 min (bands at 320 k-points) on 16 vCPUs (Intel Xeon), summing to 7.9 min.", "BoltzTraP2, band interpolation and Boltzmann transport, 4 runs (14 atoms, 7 bands): from 7 s (54 irreducible k-points) to 9 s (901 irreducible k-points) on 4 vCPUs (Intel Xeon), summing to 34 s.", "Together these used 2.1 vCPU-hours."]}}